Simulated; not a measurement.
{"formula": "(NO)(SO3Cl)", "space_group": "P2_1/c", "property": "effective masses", "method": {"name": "r²SCAN+rVV10 without spin–orbit coupling or phonons, as the bare bands' conductivity masses, averaged over each edge's carriers at 300 K", "program": "The DFT code and BoltzTraP2 26.3.1"}, "notes": ["A carrier's mass is the harmonic mean over directions.", "The distance to the next band is the least at one k-point, among the states within 0.1 eV of the edge.", "Values are capped at 50 mₑ. A heavier mass is only rough, and the interpolation's noise can make it far too light.", "Coordinates of k are in the reciprocal axes of the conventional cell.", "The remaining notes are on the crystal's structure and ground state.", "In a crystal of molecules, the gap in r²SCAN+rVV10 was typically 35 to 45% narrower than by G₀W₀ in our tests."], "caution": "Some of these results are doubtful; see the notes after them.", "structure": {"cell": {"a": 9.487, "b": 6.752, "c": 7.32, "beta": 115.28}, "sites": [["N", "4e", 0.2391, 0.0843, 0.2944], ["S", "4e", 0.2171, 0.5542, 0.2183], ["Cl", "4e", 0.4054, 0.7531, 0.3579], ["O", "4e", 0.0949, 0.682, 0.0843], ["O", "4e", 0.1176, 0.0506, 0.2014], ["O", "4e", 0.196, 0.0325, 0.8846], ["O", "4e", 0.2793, 0.0864, 0.6199]], "relaxed_in": "r²SCAN+rVV10", "starting_structure": "a calculated one from the Materials Project"}, "values": {"electron_mass_mₑ": 15, "electron_masses_by_direction_mₑ": {"at 2° from c": 6.9, "along b": 32, "at 2° from the normal to the bc plane": "over 50"}, "electron_density_of_states_mass_mₑ": 21, "effective_density_of_conduction_states_at_300_K_per_cm3": 2.4e+21, "conduction_bottom_at": "zone-boundary point k = (0.5, 0.5, 0)", "distance_to_the_next_conduction_band_eV": 0.0, "hole_mass_mₑ": 11, "hole_masses_by_direction_mₑ": {"at 9° from c": 5.4, "at 9° from the normal to the bc plane": 22, "along b": 33}, "hole_density_of_states_mass_mₑ": 17, "effective_density_of_valence_states_at_300_K_per_cm3": 1.8e+21, "valence_top_at": "near k = (0.32, 0.28, −0.03)", "distance_to_the_next_valence_band_eV": 0.0}, "ground_state": {"method": "r²SCAN+rVV10", "program": "dft", "energy_above_hull_meV_per_atom": 33, "magnetic_order": "none"}, "notes_on_the_results": {"notes": ["The conduction band comes within 0.02 eV of its bottom at a point near k = (0.32, 0.28, −0.03) too.", "Electrons, whose edge lies at the zone-boundary point k = (0.5, 0.5, 0): 6.93 mₑ at 2° from c, 32.0 along b and 55 at 2° from the normal to the bc plane, with a harmonic mean of 15.5. Their band comes within 0.02 eV of that edge at a point near k = (0.32, 0.28, −0.03), where the gap counts as direct. Their density-of-states mass, with all bands and valleys, is 20.7 mₑ. Two bands meet at the edge, to within 5 meV.", "HSE06 puts the valence top at zone-boundary point k = (0.5, 0.5, 0), so the holes' masses may differ from these.", "The remaining notes are on the crystal's structure and ground state.", "The crystal's relaxation moved far from the starting structure.", "Learned potentials relaxed some other structures of this formula and put them higher, and DFT didn't calculate them, so one may still be lower."], "on_the_method": {"known_error": "We have no test on crystals of molecules or on bands as narrow as its electrons' and holes', whose masses depend strongly on the functional, and whose real carriers often hop as small polarons."}}, "run_times": {"this_property": ["r²SCAN+rVV10 single point with band energies, 5 runs (28 atoms, 24 k-points): from 10 s (bands at 41 k-points) to 34 s (bands at 320 k-points) on 16 vCPUs, summing to 2.0 min.", "r²SCAN+rVV10 single point with band energies (28 atoms, 24 k-points, bands at 2 k-points): 13 s on 4 vCPUs (AMD EPYC).", "BoltzTraP2, band interpolation and Boltzmann transport (28 atoms, 16 bands, 326 irreducible k-points): 8 s on 4 vCPUs (AMD EPYC).", "Together these used 33 vCPU-minutes."]}}